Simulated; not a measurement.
{"formula": "LaZnAsO", "space_group": "R-3m", "property": "dielectric response", "method": {"name": "r²SCAN perturbation theory, at 0 K", "program": "dft", "known_error": "In our tests against measurements, in r²SCAN, electronic permittivities of main-group and closed-shell compounds were typically 4% too high (65 crystals), and static ones from 20 to 40 were 16% off (20, mostly measured at room temperature)."}, "notes": ["In our tests on crystals that have gaps under 1.5 eV and no Pb or Bi, the electronic permittivity was up to 40% off.", "The indices and the reflectance, at normal incidence, hold well below the gap and above the vibrations, and the polarisability is by Clausius and Mossotti's relation. A single permittivity is a mean over directions, and the single index and the reflectance follow from the mean electronic permittivity. The principal indices are listed lowest first, and the birefringence is their spread.", "Tensors have x along a and y in the plane of a and b, and a Born tensor is that of the atom at its site's listed position, with a row for each direction of the field.", "The listed frequencies are harmonic, at Γ and transverse, with each degenerate set given once. Stability away from Γ wasn't calculated.", "The remaining notes are on the crystal's structure and ground state.", "The gap in r²SCAN is typically 20 to 30% too narrow, by our tests."], "caution": "Some of these results are doubtful; see the notes after them.", "structure": {"cell": {"a": 4.102, "c": 32.097}, "sites": [["La", "6c", 0, 0, 0.1196], ["Zn", "6c", 0, 0, 0.3044], ["As", "6c", 0, 0, 0.3857], ["O", "6c", 0, 0, 0.1941]], "relaxed_in": "r²SCAN", "starting_structure": "a calculated one from the Alexandria database"}, "values": {"static_permittivity": 20.1, "electronic_permittivity": 8.45, "ionic_permittivity": 11.7, "refractive_index": 2.91, "principal_refractive_indices": [2.78, 2.968, 2.968], "birefringence": 0.189, "reflectance_below_the_gap": 0.238, "electronic_polarisability_Å3_per_formula_unit": 13.3, "static_permittivity_tensor": [[18.6, 0, 0], [0, 18.6, 0], [0, 0, 23.1]], "electronic_permittivity_tensor": [[8.81, 0, 0], [0, 8.81, 0], [0, 0, 7.73]], "born_charges_e": [{"site": "La", "mean": 4.55, "tensor": [[3.93, 0, 0], [0, 3.93, 0], [0, 0, 5.8]]}, {"site": "Zn", "mean": 1.72, "tensor": [[1.96, 0, 0], [0, 1.96, 0], [0, 0, 1.22]]}, {"site": "As", "mean": -2.83, "tensor": [[-2.94, 0, 0], [0, -2.94, 0], [0, 0, -2.61]]}, {"site": "O", "mean": -3.44, "tensor": [[-2.95, 0, 0], [0, -2.95, 0], [0, 0, -4.41]]}], "infrared_active_frequencies_cm-1": [78, 116, 176, 203, 268, 408], "permittivity_that_each_adds": [0.8, 1.6, 2.06, 2.25, 3.5, 1.47], "other_optical_frequencies_cm-1": [57, 103, 126, 166, 211, 215, 326, 380], "highest_polar_longitudinal_frequency_cm-1": 525}, "ground_state": {"method": "r²SCAN", "program": "dft", "energy_above_hull_meV_per_atom": 27, "magnetic_order": "none"}, "notes_on_the_results": {"notes": ["The k-mesh may be coarse for the vibrations. It wasn't refined further, since a small error in their forces would change the static permittivity by under 4%.", "The least direct gap is only 1.25 eV in r²SCAN, whose gaps are usually too narrow, so the electronic permittivity and the figures that grow with it may be too large. In our tests r²SCAN's ε∞ was 7% above measurement in GaAs, but 29% in Cu₂O, whose band edge has d states.", "Of the 11.7 that the ions add to the mean permittivity, 3.50 comes from the vibration at 268 cm⁻¹ (kinetic energy 91% O), 2.25 from that at 203 cm⁻¹ (53% As and 46% Zn) and 2.06 from that at 176 cm⁻¹ (58% Zn and 37% As). The lowest vibration that adds 0.1 or more is at 78 cm⁻¹ (44% La, 32% Zn and 21% As), and adds 0.80. The polar vibrations' mean frequency, weighted by what each adds and taken over inverse squares, is 165 cm⁻¹.", "The lowest optical vibration's kinetic energy is 46% As, 42% Zn and 12% La, and the highest one's 88% O.", "The structure's symmetry forbids piezoelectricity.", "The remaining notes are on the crystal's structure and ground state.", "The crystal lies 27 meV per atom above another structure of this formula, one from the Materials Project in space group P4/nmm."]}, "run_times": {"this_property": ["r²SCAN DFPT Γ-point phonons, permittivity and Born charges with their ground state (8 atoms, 169 k-points, further k-points of its own for the field's response): 55 s on 16 vCPUs (Intel Xeon)."]}}